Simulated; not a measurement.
{"formula": "La4Rh2Ga", "space_group": "Cc", "property": "plasma frequency and Fermi velocity", "method": {"name": "r²SCAN", "program": "The DFT code and BoltzTraP2 26.3.1", "known_error": "In our tests on 28 metals, its plasma frequencies missed the measured ones by 13% in the median and were mostly too high, most of all in the magnets Fe and FeSn, at 1.7 and 2.6 times the measured."}, "notes": ["BoltzTraP2 interpolated the bands from 1243 irreducible k-points. The sums over the Fermi surface are at 300 K, without spin–orbit coupling. The plasma frequency is Drude's, unscreened. All electrons are taken to have one mean free path λ, which isn't calculated. Correlations that make electrons heavier are left out."], "structure": {"cell": {"a": 8.829, "b": 15.268, "c": 7.141, "beta": 127.62}, "sites": [["La", "4a", 0, 0.0311, 0], ["La", "4a", 0.0349, 0.4658, 0.8497], ["La", "4a", 0.313, 0.1827, 0.5467], ["La", "4a", 0.4702, 0.2728, 0.1735], ["Rh", "4a", 0.1788, 0.3437, 0.223], ["Rh", "4a", 0.259, 0.0907, 0.8981], ["Ga", "4a", 0.2561, 0.3685, 0.6483]], "relaxed_in": "r²SCAN", "starting_structure": "a calculated one from the Alexandria database"}, "values": {"plasma_frequency_eV": 1.68, "rms_fermi_velocity_1e5_m_per_s": 1.88, "resistivity_times_mean_free_path_1e-16_ohm_m2": 34.9, "lowest_plasma_frequency_eV": 1.51, "highest_plasma_frequency_eV": 1.89, "resistivity_times_mean_free_path_along_best_axis_1e-16_ohm_m2": 29.1, "resistivity_times_mean_free_path_along_worst_axis_1e-16_ohm_m2": 42.8}, "ground_state": {"method": "r²SCAN", "program": "dft", "energy_above_hull_meV_per_atom": 30, "magnetic_order": "none"}, "notes_on_the_results": {"notes": ["The plasma frequency is 1.89 eV at 7° from [101], 1.62 along b and 1.51 at 8° from [10−1], with a root mean square of 1.68. On their own k-mesh, these sums have 0.83 states per eV and atom at the Fermi level.", "The resistivity times λ is 29.1 × 10⁻¹⁶ Ω m² at 16° from the normal to the bc plane, 35.4 along b and 42.8 at 16° from c, with a harmonic mean of 34.9."]}, "run_times": {"this_property": ["r²SCAN single point with band energies, 8 runs (14 atoms, 128 k-points): from 30 s (bands at 64 k-points) to 2.2 min (bands at 621 k-points) on 16 vCPUs (AMD EPYC), summing to 12 min.", "BoltzTraP2, band interpolation and Boltzmann transport, 4 runs (14 atoms, 8 bands): from 3 s (64 irreducible k-points) to 9 s (1,243 irreducible k-points) on 4 vCPUs (AMD EPYC), summing to 19 s.", "Together these used 3.1 vCPU-hours."]}}